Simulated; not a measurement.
{"formula": "RbPbVO5", "space_group": "C2/c", "property": "refractive index and optical absorption", "method": {"name": "r²SCAN by independent particles, moved to HSE06's gap, without excitons, local fields, phonons or spin–orbit coupling", "program": "dft", "known_error": "In our tests on 54 crystals with direct gaps over 1.2 eV, it missed the refractive index measured below the gap by 3% on average, while Abbe numbers were about a quarter too high, and absorption near the edge was often only half the measured."}, "notes": ["If p, d or f levels of Pb form a band edge, spin–orbit coupling mixes them, which can brighten a weak or forbidden transition, though not one that parity forbids, and can shrink the spread between polarisations.", "The onsets share the error of HSE06's gap. In our tests on 25 oxides of early transition metals to which it gave 2 to 4 eV, HSE06 missed the measured gap, mostly an edge of absorption, by 0.4 eV on average, and was usually too wide.", "Coordinates of k are in the reciprocal axes of the conventional cell.", "The remaining notes are on the crystal's structure and ground state.", "The gap in r²SCAN is typically 20 to 30% too narrow, by our tests."], "values": {"refractive_index_at_long_wavelengths": 2.06, "electronic_permittivity": 4.23, "refractive_index_at_589_nm": 2.15, "refractive_index_at_589_nm_by_polarisation": {"nearly perpendicular to the bc plane": 2.06, "along b": 2.19, "at 7° from c": 2.21}, "birefringence_at_long_wavelengths": 0.129, "birefringence_at_589_nm": 0.153, "abbe_number": null, "onset_of_direct_absorption_at_1_per_μm_eV": 2.73, "onset_above_band_gap_eV": 0.25, "onset_of_direct_absorption_at_10_per_μm_eV": 3.62, "direct_absorption_at_589_nm_per_μm": 0, "efficiency_of_an_ideal_solar_cell_0.5_μm_thick_by_direct_absorption_percent": 8.1}, "structure": {"cell": {"a": 7.368, "b": 10.002, "c": 7.58, "beta": 114.72}, "sites": [["Rb", "4e", 0, 0.3434, 0.25], ["Pb", "4a", 0, 0, 0], ["V", "4e", 0, 0.6926, 0.25], ["O", "4e", 0, 0.0772, 0.25], ["O", "8f", 0.0901, 0.2056, 0.6217], ["O", "8f", 0.1857, 0.4098, 0.9031]], "relaxed_in": "r²SCAN", "starting_structure": "a calculated one from the Alexandria database"}, "ground_state": {"method": "r²SCAN", "program": "dft", "energy_above_hull_meV_per_atom": 41, "magnetic_order": "none"}, "notes_on_the_results": {"notes": ["Every transition is moved up by 0.91 eV, which makes the least direct gap 2.54 eV, as in HSE06. The band gap in HSE06 is 2.48 eV, and without phonons nothing is absorbed between the two.", "The transition across r²SCAN's least direct gap, at the zone-boundary point k = (0, 1, 0), is weak: its Kane energy 2|p|²/m is 0.10 eV, as a mean over polarisations. The first transition at that point whose mean Kane energy is 1 eV or more lies 2.89 eV higher.", "Some polarisation reaches 1 per μm at 2.57 eV, and at 2.97 eV all of them do, a spread of 0.40 eV. The first polarisation lies nearly perpendicular to the ab plane and the last along b, 90° apart.", "Up to 10 eV, the mean ε₂, smoothed by 0.1 eV, has peaks of 5.8 at 5.5 eV and 5.6 at 7.1 eV.", "The mean index rises by 0.1092 from 656 to 486 nm, for an Abbe number of 10.6, which doesn't count, since the crystal absorbs at or near those wavelengths.", "Sunlight (AM1.5G) offers 6.5 mA/cm² above the band gap of 2.48 eV, of which a film 500 nm thick on a mirror, with no reflection at its front, absorbs 4.1 by direct transitions. With only the radiative loss of a perfect absorber with that gap, a film's efficiency would be 8.1%."]}, "run_times": {"this_property": ["HSE06 single point with band energies (16 atoms, 45 k-points, bands at 6 k-points): 34 s on 16 vCPUs (Intel Xeon).", "r²SCAN single point with independent-particle optics (16 atoms, 84 k-points, 129 bands, k·p interpolation between the k-points): 91 s on 4 vCPUs (Intel Xeon).", "r²SCAN single point with independent-particle optics (16 atoms, 84 k-points, 1 k-point for the optics, 34 empty bands): 39 s on 4 vCPUs (Intel Xeon).", "Together these used 18 vCPU-minutes."]}}